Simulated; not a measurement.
{"formula": "Ba2MnS3", "space_group": "Pnma", "property": "refractive index and optical absorption", "method": {"name": "r²SCAN+rVV10 by independent particles, moved to HSE06's gap, without excitons, local fields, phonons or spin–orbit coupling", "program": "dft", "known_error": "We have no test on magnets, and in our tests on 54 other crystals with direct gaps over 1.2 eV, it missed the refractive index measured below the gap by 3% on average."}, "notes": ["In a magnet one shift for all transitions is crude, and those within an ion's own shell, which colour many such crystals, are missing. Its magnetic order, with its orbitals, has less symmetry than the given structure, and so adds to any difference between polarisations. Domains, or warmth, would average that part out.", "The onsets share the error of HSE06's gap. In our tests on eight chalcogenides of divalent manganese, HSE06 missed the measured gap by 0.3 eV on average, and was about 1 eV too narrow in the one oxide.", "The remaining notes are on the crystal's structure and ground state.", "Without a U, the gap in r²SCAN+rVV10 of a compound with moments on an open d shell can be several times too narrow.", "r²SCAN+rVV10 can choose the wrong magnetic order, or give one to a crystal that really has none."], "caution": "Some of these results are doubtful; see the notes after them.", "values": {"refractive_index_at_long_wavelengths": 2.23, "electronic_permittivity": 4.99, "refractive_index_at_589_nm": 2.34, "refractive_index_at_589_nm_by_polarisation": {"along a": 2.32, "along b": 2.38, "along c": 2.33}, "birefringence_at_long_wavelengths": 0.039, "birefringence_at_589_nm": 0.054, "abbe_number": 14, "onset_of_direct_absorption_at_1_per_μm_eV": 3.29, "onset_above_band_gap_eV": 0.51, "onset_of_direct_absorption_at_10_per_μm_eV": 3.76, "direct_absorption_at_589_nm_per_μm": 0, "efficiency_of_an_ideal_solar_cell_0.5_μm_thick_by_direct_absorption_percent": 2.2}, "structure": {"cell": {"a": 8.795, "b": 4.295, "c": 17.057}, "sites": [["Ba", "4c", 0.0814, 0.25, 0.2131], ["Ba", "4c", 0.2417, 0.25, 0.9557], ["Mn", "4c", 0.1267, 0.25, 0.6326], ["S", "4c", -0.0053, 0.25, 0.3989], ["S", "4c", 0.1808, 0.25, 0.7709], ["S", "4c", 0.372, 0.25, 0.5723]], "relaxed_in": "r²SCAN+rVV10", "starting_structure": "a measured one from the Crystallography Open Database"}, "ground_state": {"method": "r²SCAN+rVV10", "program": "dft", "energy_above_hull_meV_per_atom": 0, "magnetic_order": "antiferromagnetic"}, "notes_on_the_results": {"notes": ["Every transition is moved up by 0.81 eV, which makes the least direct gap 2.78 eV, as in HSE06. That is also its band gap.", "The transition across r²SCAN+rVV10's least direct gap is forbidden or nearly so: its Kane energy 2|p|²/m is under 0.01 eV. The first transition at that point whose mean Kane energy is 1 eV or more lies 1.10 eV higher.", "Direct absorption that is under 1 per μm, but can still matter in a thick piece, begins at the least direct gap of 2.78 eV.", "The polarisations' onsets lie close together: their spread, from where one reaches 1 per μm to where all do, is 0.08 eV.", "Up to 10 eV, the mean ε₂, smoothed, has a peak of 7.3 at 7.7 eV.", "Sunlight (AM1.5G) offers 3.2 mA/cm² above the band gap of 2.78 eV, of which a film 500 nm thick on a mirror, with no reflection at its front, absorbs 1.0. With only the radiative loss of a perfect absorber with that gap, a film's efficiency would be 2.2%.", "The order of its spins splits polarisations that the given structure makes alike, so the spread of the onsets is unsure, and the birefringence may owe something to that order."]}, "run_times": {"this_property": ["HSE06 single point (48 atoms, 4 k-points, spin-polarised): 33 s on 32 vCPUs (AMD EPYC).", "r²SCAN+rVV10 single point with independent-particle optics (48 atoms, 36 k-points, 349 empty bands, spin-polarised): 53 min on 32 vCPUs (AMD EPYC).", "r²SCAN+rVV10 single point with independent-particle optics (48 atoms, 36 k-points, 1 k-point for the optics, 205 empty bands, spin-polarised): 3.0 min on 16 vCPUs (AMD EPYC).", "Together these used 29 vCPU-hours."]}}